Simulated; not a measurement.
{"material": "amorphous Sb₃₈Ge₂₃S₃₉", "nominal_atomic_percent": {"Ge": 23.0, "S": 39.0, "Sb": 38.0}, "how_its_cells_were_made": "A learned potential (a NEP) cooled 6 melts of about 100 atoms (starting temperature 1200 K) at 0.7 K/ps, under 0.3 GPa, and another, PET-MAD, annealed them. VASP, in r²SCAN+rVV10 without spin, then relaxed each glass's atoms and volume at 0 K. The melts were cooled under a load, which was chosen to bring six trial glasses near their measured densities. So fast a quench leaves more disorder than a real glass has, and the composition may really crystallise or unmix.", "cells": 6, "density": {"method": "The volume that VASP's r²SCAN+rVV10 gave after the learned potential's quench.", "known_error": "It was about 4% under the measured density in 32 chalcogenide glasses and films.", "g_per_cm3": 4.6}, "thermal_conductivity": {"method": "Calculated by the harmonic theory of Allen and Feldman, in r²SCAN+rVV10 without spin, by our plane-wave PAW DFT code. That relaxed each cell's atoms again at its volume, to 0.003 eV/Å, and found its force constants by perturbation theory, at 300 eV and Γ. They were interpolated to 4×4×4 wavevectors. The long-ranged forces of the Born charges are left out in every cell, and the levels there are smeared by 0.05 eV. A mode's diffusivity sums its couplings to the others by the heat flux, and we gave that sum's delta function a Gaussian's standard deviation of 0.46 to 0.48 meV, which is four spacings of the lower half of the modes. The modes have Bose–Einstein statistics, and the structure is frozen at every temperature. Anharmonicity, the long free paths of sound waves, any electrons' heat and a film's interfaces are left out.", "known_error": "It usually reads low, and it failed its check on changes. For about 35 chalcogenide glasses and films at room temperature, it gave a median of about 0.75 of the measured value, and 0.6 to 1.15 for eight in ten. Most bulk selenides read about 0.7, as did Ge₂Sb₂Te₅, the best-measured film, while one laboratory's films and two Te-rich glasses mostly read high. It followed the changes among bulk Ge–Ga–Se glasses, but among like tellurides it did worse than assuming none. Other temperatures are unchecked, and many such glasses soften or crystallise below 600 K.", "numerical_tests": "In tests on about ten chalcogenide cells, another k-point moved the value at 300 K by up to 4%, and the recommended 500 eV by about 1% at most. Leaving out the Born charges' forces lowered it by 2 to 6%. VASP's force constants, with our own sum, gave 7% more in one cell. Twice the atoms moved GeSe₂'s by −1 ± 3%.", "at_300_k_w_per_m_k": 0.173, "its_standard_error_over_the_cells": 0.005, "by_cell_at_300_k_w_per_m_k": {"1": 0.194, "2": 0.16, "3": 0.168, "4": 0.175, "5": 0.164, "6": 0.176}, "thermal_diffusivity_at_300_k_mm2_per_s": 0.122, "by_temperature_w_per_m_k": {"100 K": 0.153, "150 K": 0.164, "200 K": 0.169, "250 K": 0.171, "300 K": 0.173, "400 K": 0.174, "500 K": 0.175, "600 K": 0.175}, "notes_on_the_results": {"cautions": ["Cell 4: Its response to a field was very uneven, or off by over 10% by the program's estimate, so it was run again without the field.", "Cell 6: Its response to a field was very uneven, or off by over 10% by the program's estimate, so it was run again without the field."]}}, "minimum_thermal_conductivity": {"method": "Cahill and Pohl's formula, for comparison, with the speeds of sound from Voigt's averages of VASP's r²SCAN+rVV10 elastic constants. For those a learned potential proposed how the ions follow a strain.", "known_error": "It reads high. For about 35 chalcogenides, the value at 300 K was a median 1.3 times the measured one, and 1.1 to 2.1 for eight in ten. Such cells' Young's moduli average about 14% under the measured ones, so the speeds are probably a little low.", "longitudinal_and_transverse_speeds_km_per_s": [2.88, 1.61], "at_300_k_w_per_m_k": 0.37, "at_high_temperature_w_per_m_k": 0.37}, "thermodynamics": {"method": "Our harmonic sums over the same r²SCAN+rVV10 modes of our DFT code, at constant volume.", "known_error": "They weren't checked against measurements. They leave out anharmonicity, expansion, the glass transition and the configurational entropy.", "heat_capacity_j_per_g_k": {"100 K": 0.215, "150 K": 0.262, "200 K": 0.287, "250 K": 0.301, "300 K": 0.309, "400 K": 0.318, "500 K": 0.322, "600 K": 0.325}, "vibrational_entropy_at_300_k_j_per_k_and_mole_of_atoms": 38.0, "zero_point_energy_mev_per_atom": 30.3}, "vibrations": {"method": "Our sums over the same harmonic r²SCAN+rVV10 modes and Allen–Feldman diffusivities of our DFT code, with the cells pooled. A participation ratio is 1 where all atoms share a mode's energy equally.", "known_error": "They weren't checked against measurements. In four cells of various glasses, VASP's wavenumbers agreed within about 5 cm⁻¹ (root mean square). So small a cell describes the lowest band poorly, and overstates a localised mode's participation ratio.", "columns": ["per cent of the modes", "their mean diffusivity in mm²/s", "per cent of the conductivity at 300 K", "their mean participation ratio at Γ"], "by_wavenumber_per_cm": {"0 to 50": [12.2, 0.363, 38.9, 0.38], "50 to 100": [22.4, 0.183, 35.7, 0.41], "100 to 150": [19.5, 0.089, 14.8, 0.31], "150 to 200": [15.2, 0.044, 5.6, 0.21], "200 to 250": [6.9, 0.019, 1.0, 0.08], "250 to 300": [8.1, 0.029, 1.8, 0.09], "300 to 350": [9.5, 0.025, 1.7, 0.09], "350 to 400": [5.7, 0.013, 0.5, 0.06], "400 to 450": [0.6, 0.004, 0.0, 0.04]}}, "run_times": ["r²SCAN+rVV10 relaxation, perturbation theory and Allen–Feldman sums in our DFT code, 6 runs (100 atoms): 584 to 802 s each on 16 vCPUs (AMD EPYC).", "r²SCAN+rVV10 relaxation, perturbation theory with a field and Allen–Feldman sums in our DFT code, 2 runs (100 atoms): 695 to 755 s each on 16 vCPUs (AMD EPYC)."]}